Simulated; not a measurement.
{"formula": "RbB5O6(OH)4·2H2O", "space_group": "Aea2", "property": "surface energy and band edges", "of": {"face": "(0 1 0)", "termination": "H, with H at 0.82 Å beneath it as cut"}, "method": {"name": "r²SCAN+rVV10 on a slab, with HSE06 for the band edges that are marked so", "program": "dft", "known_error": "In our tests on ten faces, ionisation energies were on average 0.4 eV off in HSE06 and 0.8 in r²SCAN, and up to 1.1 and 1.7 too low (MgO), and seven faces' affinities 0.3 and 0.4 eV off on average, and up to 0.9 and 1.2; the surface energy is untested."}, "notes": ["The band edges are the crystal's own, and leave out the face's states in the gap.", "Layers, chains or molecules can stay where the learned potential left them, with forces under the limit, so the outer atoms' moves are unsure.", "The cut isn't flat, but goes round some atoms.", "The cut breaks only hydrogen bonds, 7.8 H···O (1.68 to 1.86 Å) per nm², for the two new faces together.", "The slab is bare and stoichiometric. A learned potential (PET-OMat) chose its cut and starting positions, from which r²SCAN+rVV10 relaxed it, with its middle held. A reconstruction may have been missed.", "The remaining notes are on the crystal's structure and ground state.", "The gap in r²SCAN+rVV10 is typically 20 to 30% too narrow, by our tests."], "caution": "Some of these results are doubtful; see the notes after them.", "structure": {"cell": {"a": 11.217, "b": 10.896, "c": 9.091}, "sites": [["Rb", "4a", 0, 0, -0.0015], ["H", "8b", -0.0052, 0.2405, 0.2633], ["H", "8b", 0.016, 0.1454, 0.6573], ["H", "8b", 0.1689, 0.3282, 0.2289], ["H", "8b", 0.2566, 0.1843, 0.1458], ["B", "4a", 0, 0, 0.4051], ["B", "8b", 0.1866, 0.4048, 0.8112], ["B", "8b", 0.2014, 0.0543, 0.5013], ["O", "8b", 0.0233, 0.3241, 0.2464], ["O", "8b", 0.0657, 0.4134, 0.8104], ["O", "8b", 0.0813, 0.0707, 0.5002], ["O", "8b", 0.223, 0.1139, 0.0933], ["O", "8b", 0.2425, 0.3262, 0.7174], ["O", "8b", 0.2445, 0.4727, 0.4062]], "relaxed_in": "r²SCAN+rVV10", "starting_structure": "a measured one from the Crystallography Open Database", "slab": {"atoms": 156, "thickness_A": 16.3, "surface_cell": {"a": 9.09, "b": 11.22, "gamma": 90.0}}}, "values": {"surface_energy_J_per_m2": 0.25, "cleavage_energy_meV_per_A2": 31.3, "ionisation_energy_eV": 6.95, "electron_affinity_eV": 0.75, "ionisation_energy_hse06_eV": 7.78, "electron_affinity_hse06_eV": 0.28, "gap_at_face_eV": 6.01, "empty_surface_states_below_conduction_bottom_eV": 0.19, "tensile_surface_stress_averaged_over_directions_N_per_m": -0.1, "outer_atoms_move_out_from_slab_middle_A": {"H": 0.07}}, "ground_state": {"method": "r²SCAN+rVV10", "program": "dft", "energy_above_hull_meV_per_atom": 6, "magnetic_order": "none"}, "notes_on_the_results": {"notes": ["The lowest of the face's empty states lies only 0.94 eV under the vacuum level, and so may reach well outside the face.", "The gap is wider than any in our tests, so the band edges may be off by more than in those."]}, "run_times": {"this_property": ["The learned potential PET-OMat, first guess at the structure, which DFT may not use (52 atoms): 14 s on 4 vCPUs (AMD EPYC).", "The learned potential PET-OMat, screening and relaxations of candidate slabs, 5 runs: from 2.3 min (at most 128 atoms, 1 face) to 13 min (at most 200 atoms, 6 faces) on 16 vCPUs (AMD EPYC), summing to 34 min.", "r²SCAN+rVV10 relaxation in a fixed cell, 4 runs (cell with vacuum): from 52 s (52 atoms, 9 k-points, 11 steps) to 96 s (104 atoms, 4 k-points, 8 steps) on 16 vCPUs (Intel Xeon), summing to 4.9 min.", "r²SCAN+rVV10 single point, 12 runs: from 9 s (52 atoms, 3×3×3 k-mesh) to 70 s (260 atoms, 4 k-points, cell with vacuum) on 16 vCPUs, summing to 7.0 min.", "r²SCAN+rVV10 single point with band energies, 3 runs: from 7 s (52 atoms, 16 k-points, bands at 1 k-point) to 2.4 min (156 atoms, 6 k-points, bands at 12 k-points, cell with vacuum) on 16 vCPUs (Intel Xeon), summing to 3.9 min.", "r²SCAN+rVV10 single point with band energies (52 atoms, 8 k-points, bands at 1 k-point): 22 s on 4 vCPUs (Intel Xeon).", "HSE06 single point, 3 runs: from 21 s (52 atoms, 8 k-points) to 2.0 min (104 atoms, 4 k-points, cell with vacuum) on 16 vCPUs, summing to 3.2 min.", "Together these used 14 vCPU-hours.", "These runs were for 4 cuts of its faces together."]}}